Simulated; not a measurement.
{"formula": "Y2Au4Zn3", "space_group": "Cmce", "property": "plasma frequency and Fermi velocity", "method": {"name": "r²SCAN", "program": "The DFT code and BoltzTraP2 26.3.1", "known_error": "In our tests on 28 metals, its plasma frequencies missed the measured ones by 13% in the median and were mostly too high, most of all in the magnets Fe and FeSn, at 1.7 and 2.6 times the measured."}, "notes": ["BoltzTraP2 interpolated the bands from 1881 irreducible k-points. The sums over the Fermi surface are at 300 K, without spin–orbit coupling. The plasma frequency is Drude's, unscreened. All electrons are taken to have one mean free path λ, which isn't calculated. Correlations that make electrons heavier are left out."], "values": {"plasma_frequency_eV": 3.53, "rms_fermi_velocity_1e5_m_per_s": 4.41, "resistivity_times_mean_free_path_1e-16_ohm_m2": 18.9, "lowest_plasma_frequency_eV": 3.26, "highest_plasma_frequency_eV": 3.96, "resistivity_times_mean_free_path_along_best_axis_1e-16_ohm_m2": 16.0, "resistivity_times_mean_free_path_along_worst_axis_1e-16_ohm_m2": 20.9}, "structure": {"cell": {"a": 5.614, "b": 15.261, "c": 7.986}, "sites": [["Y", "8f", 0, 0.1131, 0.4129], ["Au", "8e", 0.25, 0.4489, 0.25], ["Au", "8f", 0, 0.1846, 0.0301], ["Zn", "4a", 0, 0, 0], ["Zn", "8e", 0.25, 0.2762, 0.25]], "relaxed_in": "r²SCAN", "starting_structure": "a calculated one from the Alexandria database"}, "ground_state": {"method": "r²SCAN", "program": "dft", "energy_above_hull_meV_per_atom": 34, "magnetic_order": "none"}, "notes_on_the_results": {"notes": ["The plasma frequency is 3.96 eV along c, 3.31 along b and 3.26 along a, with a root mean square of 3.53. On their own k-mesh, these sums have 0.47 states per eV and atom at the Fermi level.", "The resistivity times λ is 16.0 × 10⁻¹⁶ Ω m² along c, 20.7 along b and 20.9 along a, with a harmonic mean of 18.9."]}, "run_times": {"this_property": ["r²SCAN single point with band energies, 10 runs (18 atoms, 144 k-points): from 24 s (bands at 120 k-points) to 2.5 min (bands at 941 k-points) on 16 vCPUs (Intel Xeon), summing to 15 min.", "BoltzTraP2, band interpolation and Boltzmann transport, 5 runs (18 atoms, 9 bands): from 4 s (50 irreducible k-points) to 20 s (1,881 irreducible k-points) on 4 vCPUs (AMD EPYC), summing to 39 s.", "Together these used 4.0 vCPU-hours."]}}